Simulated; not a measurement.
{"fragment": "SiCl4", "formula": "SiCl4", "face": "Ti₅Si₃(0001)", "about": "Part of a network of reactions for the thermal atomic layer deposition of Ti5Si3 on itself. The slab was cut from the crystal at rev-vdW-DF2's lattice (a = 7.444, c = 5.105 Å), and is 7.7 Å thick, with its lowest 53% of atoms held and Si and Ti outermost. In rev-vdW-DF2 it had the lowest surface energy of 13 endings of 3 low-index faces that aren't polar, each in its smallest cell, at chemical potentials midway between those of the film's equilibria with its two neighbouring solids. It's a magnet in rev-vdW-DF2, with up to 0.3 μB on an atom, and the learned potentials that proposed its structures take no spin. In rev-vdW-DF2's tests of this slab with Cl, CO and an adatom, a finer k-mesh than the energies' moved an energy of adsorption by up to 0.005 eV (0.2%), and more held layers by 0.08 eV (3.8%), where the percentages are of those energies' mean size. The moments lie in the slab's held underside, and the calculated crystal has none. They vary by a few μB a cell with the method and the k-mesh, at little cost in energy. r²SCAN+rVV10 would make the clean slab a stronger magnet, and 10 meV an atom lower than without spin, but that state isn't used.", "method": "Plane-wave PAW DFT. rev-vdW-DF2 made the structures and vibrations, from starts that learned potentials proposed, and r²SCAN+rVV10, optB88-vdW and RPBE are single points on those structures. optB88-vdW is close kin to rev-vdW-DF2, so their agreement shows little, and RPBE has no dispersion, so it binds large fragments too weakly. A star marks what is adsorbed. Each fragment is alone in its cell on a clean face, where a film that grows is crowded and rough. Energies are electronic, with no zero-point energy unless they say so. The slab is Ti54Si36, with its lowest 48 atoms held, in a cell of 1.44 nm² by 25 Å, with a dipole correction. Its k-mesh is 2×2 shifted for structures and 3×3 shifted for energies, which are extrapolated from a Gaussian smearing of 0.2 eV. Each energy had a search for lower electronic states. rev-vdW-DF2's also tested for a magnet, and the other methods have spin only where it found one. Free molecules and solids were relaxed in rev-vdW-DF2 too, in cells and meshes of their own, and each method has one cutoff for them and the slab. Atoms count as bonded within 1.22 times the sum of their covalent radii plus 0.1 Å, and hollows of different stacking aren't told apart. Wavenumbers are with the slab held still, so by the reduced mass the stretch of a bond to one of its atoms is too low, by up to about half where that atom is much the lighter.", "search": "The learned potential PET-MAD relaxed 112 starts, which were made by bringing the free molecule down onto the face, and as that could put its centre on the slab, 72 more that were docked. It then tried 96 changes to the lowest. Another learned potential relaxed 144 more starts. DFT relaxed 2 of the proposed structures.", "known_errors": ["Against 9 binding energies of H, O and small molecules on Ru, Rh and Ir, derived from measurements, the mean absolute error was 0.33 eV (29% of the mean size) in rev-vdW-DF2, 0.49 (43%) in r²SCAN+rVV10, 0.33 (29%) in optB88-vdW and 0.29 (25%) in RPBE. In rev-vdW-DF2, all of them were too strong. RPBE's error is mostly that of NH₃ and two alkanes, which it binds too weakly or not at all. In rev-vdW-DF2, 7 differences between them of over 0.2 eV (0.61 on average) were 25% off, and 100% had the right sign. So rev-vdW-DF2 missed our pass mark (0.2 eV and 25%, with differences under 50% off and 85% right in sign). Trends between faces are barely tested. No measured case had a halogen, a precursor or a large ligand, or was on Mo or a compound.", "A random 75 early fragments were searched again, about three times as hard and from another seed. In rev-vdW-DF2 that found a state over 0.1 eV lower (3% of a mean formation energy) in 6 of them, by at most 0.8 eV. The larger ones among them had had about 50 to 65 starts on PET-MAD, where later ones have 112."], "first_starts_that_became_something_else_on_PET-MAD": {"SiCl3* + Cl*": 2}, "adsorption_energy_eV": {"reaction": "SiCl4(g) → SiCl4*", "rev-vdW-DF2": -2.35, "r²SCAN+rVV10": -2.31, "optB88-vdW": -2.35, "RPBE": -0.93, "range": "1.42 eV, 72% of their mean size (0.04 eV without RPBE)", "signs": "agree"}, "formation_energy_eV": {"reaction": "4 HCl(g) + SiH4(g) → SiCl4* + 4 H2(g)", "rev-vdW-DF2": -5.5, "r²SCAN+rVV10": -5.64, "optB88-vdW": -5.6, "RPBE": -3.68, "range": "1.96 eV, 38% of their mean size (0.14 eV without RPBE)", "signs": "agree"}, "desorption": {"about": "Whole, by detailed balance with an ideal gas, assuming that every collision sticks with no barrier, on 15 sites a nm². It may react sooner. The adsorbate's atoms vibrate harmonically on a rigid slab, with imaginary modes and those under 50 cm⁻¹ raised to that, which understates the entropy of what is loosely bound.", "°C": [200, 300, 400], "rev-vdW-DF2_zero_point_change_on_adsorbing_eV": -0.01, "free_energy_of_adsorption_at_10_Pa_eV": {"rev-vdW-DF2": [-1.13, -0.89, -0.65], "r²SCAN+rVV10": [-1.1, -0.86, -0.62], "optB88-vdW": [-1.13, -0.89, -0.65], "RPBE": [0.28, 0.53, 0.76]}, "log10_rate_constant_per_s": {"rev-vdW-DF2": [-8.3, -4.1, -1.2], "r²SCAN+rVV10": [-7.9, -3.8, -0.9], "optB88-vdW": [-8.2, -4.1, -1.2], "RPBE": [6.8, 8.4, 9.4], "range": [15.1, 12.5, 10.6], "range_without_RPBE": [0.4, 0.3, 0.3]}}, "in_rev-vdW-DF2": {"bonded": "Cl to 1 Ti (×3); Si to 3 Ti", "bonds_to_the_slab_Å": {"Cl1–Ti(s)": [2.4], "Si2–Ti(s)": [2.74, 2.74, 3.1], "Cl3–Ti(s)": [2.57], "Cl4–Ti(s)": [2.4]}, "own_bonds_Å": {"Cl1–Si2": 2.41, "Si2–Cl3": 2.2, "Si2–Cl4": 2.4, "Si2–Cl5": 2.09}, "bader_charge_e": -1.26, "bader_charges_e": {"Cl1": -0.63, "Si2": 1.4, "Cl3": -0.71, "Cl4": -0.63, "Cl5": -0.7}, "work_function_eV": {"clean": 4.54, "with_it": 4.97}, "d_band_centre_of_the_bonded_atoms_when_clean_eV": 0.95, "moment_of_the_cell_μB": {"clean": 2.07, "with_it": 2.9}, "largest_move_of_a_slab_atom_Å": 0.19, "wavenumbers_cm-1": "46 61 76 81 106 128 138 165 181 215 224 270 289 367 491", "structure_Å": "Cl1 0.00 0.00 2.24; Si2 -1.48 -1.90 2.13; Cl3 -3.35 -0.81 2.53; Cl4 -2.38 -4.12 2.24; Cl5 -0.76 -2.31 4.05; Ti(s) -0.17 -0.80 -0.01; Ti(s) -1.77 -3.57 -0.01; Ti(s) -3.40 -0.79 -0.04"}, "doubts": ["Some of these results are doubtful; see the notes after them."], "notes_on_the_results": {"doubts": ["It has no spin in r²SCAN+rVV10, which would make the slab a stronger magnet. Its energy includes rev-vdW-DF2's change with spin less the clean slab's, of -0.02 eV.", "It had the program's warning on its electronic state: unconfirmed state.", "In DFT 1 of its 2 starts didn't stay whole, and the lowest of those became SiCl3* + Cl*, so this minimum may be a high and short-lived one, whose energy is no guide to how strongly the face binds it."]}, "run_times": ["a search for a fragment's poses with the learned potential PET-MAD (95 atoms): 1,140 s on 16 vCPUs (AMD EPYC).", "relaxations with a learned potential, and not DFT (95 atoms): 12 s on one shared H100.", "rev-vdW-DF2 relaxation of a slab, 3 runs (90 to 95 atoms): 360 to 1,049 s each on 16 vCPUs (AMD EPYC).", "rev-vdW-DF2 single point on a slab, with a search for lower electronic states, 5 runs (90 to 95 atoms): 38 to 9,352 s each on 16 vCPUs (AMD EPYC, Intel Xeon).", "r²SCAN+rVV10 single point on a slab, with a search for lower electronic states, 2 runs (90 to 95 atoms): 241 to 334 s each on 16 vCPUs (AMD EPYC, Intel Xeon).", "optB88-vdW single point on a slab, with a search for lower electronic states, 2 runs (90 to 95 atoms): 889 to 1,456 s each on 16 vCPUs (AMD EPYC).", "RPBE single point on a slab, with a search for lower electronic states, 2 runs (90 to 95 atoms): 1,175 to 2,270 s each on 16 vCPUs (AMD EPYC, Intel Xeon).", "rev-vdW-DF2 force constants of an adsorbate by finite differences in the DFT code (95 atoms): 1,071 s on 16 vCPUs (AMD EPYC)."]}